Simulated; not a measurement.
{"formula": "SrBi2SnO6", "space_group": "R3", "property": "refractive index and optical absorption", "method": {"name": "r²SCAN with spin–orbit coupling, by independent particles, with the shift that would give HSE06's gap without the coupling, and without excitons, local fields or phonons", "program": "dft", "known_error": "In our tests it missed 15 measured gaps of compounds of Tl, Pb or Bi by 0.4 eV on average, mostly too low, and eight refractive indices were 4% too high."}, "notes": ["Each transition is smeared by 0.1 eV, which limits how well an onset is placed.", "The remaining notes are on the crystal's structure and ground state.", "With spin–orbit coupling a gap in r²SCAN is usually too narrow, so it needn't be nearer the real one than the gap without."], "values": {"refractive_index_at_long_wavelengths": 2.27, "electronic_permittivity": 5.13, "refractive_index_at_589_nm": 2.38, "refractive_index_at_589_nm_by_polarisation": {"across c": 2.41, "along c": 2.33}, "birefringence_at_long_wavelengths": 0.064, "birefringence_at_589_nm": 0.086, "abbe_number": 13, "onset_of_direct_absorption_at_1_per_μm_eV": 3.54, "onset_above_band_gap_eV": 0.01, "onset_of_direct_absorption_at_10_per_μm_eV": 3.59, "direct_absorption_at_589_nm_per_μm": 0, "efficiency_of_an_ideal_solar_cell_0.5_μm_thick_by_direct_absorption_percent": 1.1}, "structure": {"cell": {"a": 6.002, "c": 15.032}, "sites": [["Sr", "3a", 0, 0, 0], ["Bi", "3a", 0, 0, 0.2215], ["Bi", "3a", 0, 0, 0.7227], ["Sn", "3a", 0, 0, 0.5153], ["O", "9b", 0.0041, 0.4045, 0.7881], ["O", "9b", 0.0768, 0.6665, 0.281]], "relaxed_in": "r²SCAN", "starting_structure": "a calculated one from the Alexandria database"}, "ground_state": {"method": "r²SCAN", "program": "dft", "energy_above_hull_meV_per_atom": 87, "magnetic_order": "none"}, "notes_on_the_results": {"notes": ["Every transition is moved up by 0.69 eV, which without the coupling would make the least direct gap 4.14 eV, as in HSE06. The coupling narrows r²SCAN's least direct gap by 0.60 eV, to 2.85 eV, which the shift makes 3.54 eV. It narrows r²SCAN's band gap by 0.56 eV, and the same change turns the 4.09 eV in HSE06 into 3.53 eV.", "Up to 11 eV, the mean ε₂, smoothed, has peaks of 5.1 at 4.2 eV, 6.3 at 5.6 eV and 4.9 at 6.8 eV.", "Without the coupling, by the same functional and shift, absorption would reach 1 per μm at 4.14 eV, which is 0.05 eV above its band gap of 4.09 eV; the index at 589 nm would be 2.30; the Abbe number would be 18.3; a film's efficiency would be 0.0%.", "The remaining notes are on the crystal's structure and ground state.", "Without spin–orbit coupling, a wide gap in r²SCAN of an oxide of Bi is typically within about 10% of the measured edge of absorption."]}, "run_times": {"this_property": ["r²SCAN single point (10 atoms, 4×4×4 k-mesh): 6 s on 4 vCPUs (AMD EPYC).", "HSE06 single point with band energies (10 atoms, 3×3×3 k-mesh, bands at 5 k-points): 18 s on 16 vCPUs (AMD EPYC).", "r²SCAN+SOC single point with band energies (10 atoms, 4×4×4 k-mesh, with a search for the band edges over many further k-points): 11 s on 16 vCPUs (AMD EPYC).", "r²SCAN+SOC single point with independent-particle optics (10 atoms, 4×4×4 k-mesh, 16×16×16 k-mesh for the optics, 76 empty bands): 20 min on 16 vCPUs (AMD EPYC).", "r²SCAN single point with independent-particle optics (10 atoms, 4×4×4 k-mesh, 16×16×16 k-mesh for the optics, 38 empty bands): 2.9 min on 16 vCPUs (AMD EPYC).", "r²SCAN single point with independent-particle optics (10 atoms, 5×5×5 k-mesh, 38 empty bands): 4.9 min on 4 vCPUs (AMD EPYC).", "Together these used 6.5 vCPU-hours."]}}